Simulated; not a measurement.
{"formula": "Y8PdAg2", "space_group": "C2/m", "property": "relaxed structure and formation energy", "method": {"name": "r²SCAN", "program": "dft", "known_error": "On alloys and other crystals with few anions or none in our tests, it missed measured formation enthalpies by 0.05 eV per atom and volumes by 1.5% on average. Its competing phases and elements may have used any of our builds. Put on one zero, their energies agreed within 0.13 meV per atom in nine of ten, but about one magnetic run in fifty ended in another state."}, "notes": ["A learned potential took the relaxation's first steps, and DFT finished it. No distortion of lower symmetry was looked for, except any that an order of spins or orbitals brings, so the crystal may be unstable against one.", "The hull is built from a list of measured and predicted phases of these elements, in the same method. Most of those were relaxed by a learned potential and then loosely by DFT, which in a few left the potential's cell as it was.", "In our tests the cohesive energies of 22 transition metals missed by 0.4 eV per atom on average, and a compound carries its elements' errors in proportion.", "The states at the Fermi level are averaged over about 0.1 eV.", "A label such as Y1 counts that element's sites, in the structure's order.", "The formation energy is relative to hcp Y (ferromagnetic in r²SCAN, unlike the real metal; the moments lower that metal by about 40 meV per Y atom), fcc Pd (ferromagnetic in r²SCAN, unlike the real metal; the moments lower that metal by about 10 meV per Pd atom) and fcc Ag.", "Our list of phases has no other structure of this formula, so none was compared."], "caution": "Some of these results are doubtful; see the notes after them.", "structure": {"cell": {"a": 17.704, "b": 5.237, "c": 6.856, "beta": 107}, "sites": [["Y", "4i", 0.0898, 0, 0.44], ["Y", "4i", 0.1632, 0, 0.9736], ["Y", "4i", 0.2992, 0, 0.6815], ["Y", "4i", 0.4704, 0, 0.2136], ["Pd", "2a", 0, 0, 0], ["Ag", "4i", 0.3159, 0, 0.2769]], "relaxed_in": "r²SCAN", "before_relaxation": {"source": "a calculated one from the Alexandria database", "space_group": "C2/m", "cell": {"a": 17.698, "b": 5.224, "c": 6.879, "beta": 106.69}, "sites": [["Y", "4i", 0.0907, 0, 0.4441], ["Y", "4i", 0.1623, 0, 0.9733], ["Y", "4i", 0.2994, 0, 0.6836], ["Y", "4i", 0.472, 0, 0.2167], ["Pd", "2a", 0, 0, 0], ["Ag", "4i", 0.3155, 0, 0.2764]]}}, "values": {"formation_energy_eV_per_atom": -0.245, "energy_above_hull_meV_per_atom": 51, "cohesive_energy_eV_per_atom": 4.14, "band_gap_eV": 0.0, "states_at_fermi_level_per_eV_per_atom": 0.85, "unenhanced_sommerfeld_coefficient_mJ_per_K2_per_mol_of_atoms": 2.0, "density_g_per_cm3": 5.65, "volume_Å3_per_atom": 27.63, "magnetic_order": "ferromagnetic", "kind_of_order_is_decided_in_this_method": true, "net_moment_μB_per_formula_unit": 1.23, "dimensions_of_bonding": 3, "is_polar": false, "nearest_neighbours_Å": {"Y–Ag": 2.87, "Y–Pd": 2.95}, "neighbours": {"Y1": "1 Pd at 2.97 Å, 2 Ag at 3.39 Å and 10 Y at 3.44 to 3.89 Å", "Y2": "3 Ag (1 at 2.89 and 2 at 3.21 Å), 1 Pd at 2.95 Å and 7 Y at 3.46 to 3.79 Å", "Y3": "3 Ag (1 at 2.87 and 2 at 3.38 Å) and 8 Y at 3.46 to 3.68 Å", "Y4": "1 Ag at 2.89 Å, 2 Pd at 3.12 Å and 6 Y at 3.39 to 3.76 Å", "Pd": "8 Y (2 at 2.95, 2 at 2.97 and 4 at 3.12 Å) [cube]", "Ag": "9 Y at 2.87 to 3.39 Å"}, "lowest_mixture_of_other_formulas": [{"formula": "Y2Ag", "space_group": "Pnma", "share_of_atoms": 0.545, "formation_energy_eV_per_atom": -0.221, "structure_is_by_analogy": true}, {"formula": "Y3Pd", "space_group": "Pnma", "share_of_atoms": 0.364, "formation_energy_eV_per_atom": -0.481, "structure_is_from": "the Materials Project"}, {"formula": "Y", "share_of_atoms": 0.091}], "energy_above_that_mixture_meV_per_atom": 51}, "notes_on_the_results": {"notes": ["DFT often gives a metal weak moments that the real one lacks, so this one's may not be real."]}, "run_times": {"relaxation_and_ground_state": ["The learned potential PET-MAD, first guess at the structure, which DFT may not use (11 atoms): 12 s on 4 vCPUs (AMD EPYC).", "r²SCAN single point (11 atoms, 36 k-points, spin-polarised): 30 s on 4 vCPUs (AMD EPYC).", "r²SCAN single point, 12 runs (11 atoms): from 10 s (200 k-points, light settings) to 47 s (320 k-points, spin-polarised) on 16 vCPUs (AMD EPYC), summing to 5.0 min.", "r²SCAN relaxation (11 atoms, 144 k-points, spin-polarised, 5 steps): 42 s on 16 vCPUs (AMD EPYC).", "r²SCAN single point with band energies (11 atoms, 320 k-points, bands at 233 k-points, spin-polarised): 77 s on 16 vCPUs (AMD EPYC).", "Together these used 1.9 vCPU-hours."]}}